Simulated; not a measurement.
{"material": "amorphous HfSiO₄", "defect": "F in place of O", "method": "These results are calculated by density functional theory, in the hybrid HSE06 unless a key names another functional. The film is modelled by 6 periodic cells, with no surface, which were chosen from 8 for a low energy, a wide gap and few dangling bonds. First the learned potential PET-MAD-S 1.6 quenched them from the melt at about 70 K/ps, with springs to keep hot anions from pairing. r²SCAN then aged each by keeping whichever of over 100 local disturbances lowered it, and r²SCAN+rVV10 relaxed it to zero stress. Plain r²SCAN then relaxed its atoms once more. Each site is a random O atom of a cell. The film only relaxes about the defect, and isn't melted or annealed with it, so an impurity that was there during growth may be bonded otherwise. Our plane-wave PAW DFT code relaxed each charge at fixed volume and spin, first in r²SCAN (500 eV) from distorted starts and from the neighbouring charges' structures, and then in HSE06 (450 eV) from the best of those, at Γ. Spin–orbit coupling and zero-point motion are left out. Charged cells have Kumagai and Oba's correction, and vertical levels that of Gake et al., both in our own code, with the film's dielectric constants from perturbation theory in r²SCAN, at Γ in one to three of its cells.", "known_error": "In our tests, mostly on vacancies, H and main-group guests in oxides and nitrides, a site's thermodynamic level in HSE06 moved by 0.05 eV in VASP at the same structures (root mean square), by 0.2 in a cell four times as large, and by 0.2 with 60% more starts, which moved a mean of six sites by 0.1. Most hardly moved, and a few by 1 eV or more. Those starts moved HSE06's vertical levels by 0.4 eV, and formation energies in both HSE06 and r²SCAN by 0.2, apart from two sites in Si₃N₄. Where we compared them, HSE06's gaps of such cells lay from about 1.5 eV under measured ones (SiO₂ and AlN) to about 1 over (Nb₂O₅), so whether a level near an edge is in a real film's gap isn't settled.", "check_against_measurements": "In HSE06, eleven vertical levels in amorphous oxides were 0.9 eV from measured absorption, photoemission and detrapping energies (root mean square), which misses our bar of 0.6, though an absorption also has the attraction that these leave out. The error in a change was 1.2 eV, against 2.1 for predicting none. HSE06's thermodynamic levels in two silicate glasses failed against redox potentials in melts: under 80% of pairs were in order, and changes were worse than predicting none. A melt compensates each charge and these cells don't, and the errors follow the defect's charge, by about 1 eV for each unit.", "definitions": "A level is the Fermi level at which two relaxed charges are equal in energy, whatever barrier lies between them. A vertical level keeps the atoms of its first charge, and has no attraction between electron and hole. Each method's edges are its own highest filled and lowest empty levels of the same cell with nothing added. They can be tail states, and they and the film's own traps can lie on the miscoordinated atoms that a fast quench leaves. U is the level at which a charge gains an electron less that at which it loses one. It is given only at sites where every carrier is on or beside the defect, so its mean needn't be the difference of the mean levels. A carrier counts as spread if under about half of it lies in a sphere of 15 atoms' volume. So small a cell can't hold a shallow, hydrogen-like state. A state with no unpaired electron is spin-restricted. Each method has its own state of each charge, which is the lowest that it found, except that one with a spread carrier has to be 0.7 eV lower to count, and one with a carrier trapped elsewhere 0.5 eV. Charges that weren't tried can be lower, as the film itself can trap further carriers. A bond is any contact within 0.45 Å of the covalent radii's sum that no third atom bridges at over 80°. Formation energies have the Fermi level at the method's own valence edge, and exchange atoms with F₂ molecules and O₂ molecules. They leave out what the glass itself gained, where undoing the defect shows a gain. An atom's spin or share is that in its Voronoi cell.", "charges_tried": ["+1", "0", "−1"], "site": "6 of 6", "place_angstrom": [1.16, 2.95, 5.82], "bonds_of_the_O_that_was_there_in_r2scan": "Hf at 2.03, Hf at 2.08, Hf at 2.12 Å", "the_host_cells_atoms_by_number_of_bonds_in_r2scan": {"Hf": {"5": 3, "6": 12, "7": 3}, "O": {"2": 36, "3": 36}, "Si": {"4": 18}}, "structure_before_relaxing_made_from_the_r2scan_host": {"lattice_angstrom": [[11.503, -0.005, 0.246], [-0.005, 11.708, -0.087], [0.246, -0.087, 11.244]], "positions_angstrom": {"Hf1": [4.73, 9.12, 5.4], "Hf2": [11.22, 11.03, 1.56], "Hf3": [3.26, 10.63, 8.06], "Hf4": [6.1, 2.56, 10.02], "Hf5": [11.15, 4.14, 5.41], "Hf6": [0.31, 0.24, 9.45], "Hf7": [7.0, 9.18, 3.42], "Hf8": [7.96, 3.81, 1.02], "Hf9": [5.01, 0.48, 4.88], "Hf10": [8.44, 10.36, 5.98], "Hf11": [10.75, 2.57, 1.66], "Hf12": [3.76, 6.9, 3.51], "Hf13": [0.2, 5.58, 2.58], "Hf14": [6.19, 4.19, 4.73], "Hf15": [1.15, 3.53, 7.86], "Hf16": [9.31, 4.44, 9.1], "Hf17": [8.78, 1.14, 3.91], "Hf18": [2.84, 3.65, 4.81], "O19": [5.08, 11.12, 8.54], "O20": [7.39, 2.62, 5.31], "O21": [8.07, 10.08, 10.47], "O22": [9.92, 3.2, 11.4], "O23": [4.56, 1.51, 2.3], "O24": [4.51, 2.45, 4.93], "O25": [8.38, 10.76, 4.04], "O26": [1.13, 10.72, 4.95], "O27": [1.14, 11.14, 7.56], "O28": [5.47, 7.88, 3.83], "O29": [8.85, 7.53, 6.06], "O30": [4.18, 7.17, 1.52], "O31": [2.45, 2.82, 10.64], "O32": [10.13, 10.99, 9.15], "O33": [10.37, 10.15, 6.42], "O34": [10.85, 6.95, 7.58], "O35": [1.98, 6.53, 2.33], "O36": [0.61, 4.25, 0.92], "O37": [5.68, 4.45, 6.58], "O38": [0.27, 2.0, 8.65], "O39": [9.81, 2.66, 5.28], "O40": [4.0, 8.75, 7.37], "O41": [4.64, 1.43, 10.72], "O42": [2.02, 6.72, 7.61], "O43": [6.63, 2.12, 0.71], "O44": [2.31, 2.56, 3.18], "O45": [0.53, 8.11, 9.31], "O46": [8.84, 2.58, 2.45], "O47": [6.76, 9.24, 5.72], "O48": [8.51, 5.93, 8.13], "O49": [2.34, 0.88, 1.07], "O50": [6.34, 3.58, 2.67], "O51": [1.36, 5.11, 4.4], "O52": [9.48, 10.23, 1.32], "O53": [10.56, 0.79, 2.93], "O54": [6.78, 1.02, 3.3], "O55": [6.97, 9.44, 1.51], "O56": [10.72, 6.71, 1.57], "O57": [3.85, 10.98, 6.02], "O58": [3.78, 7.14, 5.62], "O59": [7.65, 5.52, 4.67], "O60": [10.01, 5.72, 10.44], "O61": [7.64, 3.94, 10.27], "O62": [2.98, 5.41, 11.24], "O63": [4.44, 6.16, 8.07], "O64": [8.8, 0.68, 6.1], "O65": [1.87, 8.01, 0.22], "O66": [6.29, 0.24, 6.39], "O67": [1.07, 8.8, 6.71], "O68": [2.98, 0.01, 3.55], "O69": [2.47, 0.39, 9.62], "O70": [3.12, 4.03, 7.05], "O71": [11.27, 0.98, 0.4], "O72": [0.74, 10.19, 10.8], "O73": [3.01, 9.03, 3.99], "O74": [6.84, 1.36, 8.74], "O75": [4.89, 3.74, 9.03], "O76": [7.73, 10.74, 7.99], "O77": [4.26, 5.01, 4.05], "O78": [8.34, 5.67, 1.42], "O79": [8.46, 7.83, 3.58], "O80": [10.28, 5.95, 4.47], "O81": [1.17, 4.69, 9.47], "O82": [10.96, 4.36, 7.49], "O83": [5.42, 10.47, 3.91], "O84": [8.8, 7.98, 0.19], "O85": [8.98, 8.61, 8.41], "O86": [11.08, 3.72, 3.33], "O87": [8.7, 2.96, 7.78], "O88": [1.09, 10.15, 2.43], "O89": [2.82, 9.36, 9.46], "Si90": [2.98, 1.28, 2.51], "Si91": [8.6, 2.3, 6.36], "Si92": [3.53, 7.18, 7.22], "Si93": [1.56, 8.88, 10.3], "Si94": [0.46, 10.25, 6.33], "Si95": [6.07, 2.03, 2.23], "Si96": [6.41, 0.03, 7.99], "Si97": [2.75, 6.85, 0.89], "Si98": [9.26, 7.24, 7.6], "Si99": [3.07, 1.34, 10.81], "Si100": [0.71, 7.64, 7.78], "Si101": [1.84, 4.31, 10.87], "Si102": [9.43, 6.55, 0.59], "Si103": [4.55, 4.57, 7.71], "Si104": [8.79, 6.67, 4.64], "Si105": [8.82, 10.08, 9.07], "Si106": [8.27, 9.43, 0.6], "Si107": [2.06, 10.32, 3.7], "F108": [1.16, 2.95, 5.82]}}, "gap_in_hse06_ev": 5.85, "gap_in_r2scan_ev": 4.68, "levels": [{"charges": "+1/0", "above_valence_edge_in_hse06_ev": 5.03, "below_conduction_edge_in_hse06_ev": 0.83, "above_valence_edge_in_r2scan_ev": 4.13, "notes_on_hse06": ["Here the spin changes on the atoms beside the F, and hardly on the F itself."]}, {"charges": "0/−1", "above_valence_edge_in_hse06_ev": 4.26, "below_conduction_edge_in_hse06_ev": 1.59, "above_valence_edge_in_r2scan_ev": 3.5, "notes_on_hse06": ["Here the spin changes on the atoms beside the F, and hardly on the F itself."]}, {"charges": "+1/−1", "above_valence_edge_in_hse06_ev": 4.64, "below_conduction_edge_in_hse06_ev": 1.21, "above_valence_edge_in_r2scan_ev": 3.82}], "vertical_levels": [{"from_charge": "0", "to_charge": "+1", "above_valence_edge_in_hse06_ev": 3.29, "below_conduction_edge_in_hse06_ev": 2.56}], "u_by_charge_in_hse06_ev": {"0": -0.77}, "states_in_hse06": [{"charge": "+1", "unpaired_electrons": 0, "lowest_of_the_charges_tried_at_fermi_levels": "below 4.64 eV", "formation_energy_in_hse06_ev": -3.56, "formation_energy_in_r2scan_ev": -2.73, "correction_included_in_hse06_ev": 0.15, "bonds_of_the_added_F": "Hf at 2.21, Hf at 2.27, Hf at 2.29 Å", "unpaired_electrons_tried_in_either_method": [0], "starts": {"HSE06": 1, "r²SCAN": 8}, "largest_force_ev_per_angstrom": 0.026, "relaxed_positions_of_atoms_that_moved_over_0.15_angstrom": {"Hf5": [11.1, 4.22, 5.28], "Hf8": [7.83, 3.84, 1.1], "Hf16": [9.11, 4.41, 9.3], "Hf18": [2.95, 3.68, 4.69], "O22": [9.74, 3.22, 11.33], "O29": [8.84, 7.39, 6.12], "O34": [10.76, 6.89, 7.77], "O38": [0.34, 1.96, 8.52], "O48": [8.4, 5.92, 8.27], "O61": [7.44, 4.02, 10.35], "O67": [0.92, 8.68, 6.61], "O75": [4.76, 3.66, 8.97], "O82": [11.14, 4.38, 7.27], "O87": [8.84, 3.01, 7.81], "O89": [2.94, 9.41, 9.58], "F108": [1.21, 2.75, 5.71]}}, {"charge": "0", "unpaired_electrons": 1, "carriers": "on or beside the defect", "formation_energy_in_hse06_ev": 1.47, "formation_energy_in_r2scan_ev": 1.4, "bonds_of_the_added_F": "Hf at 2.22, Hf at 2.29, Hf at 2.33 Å", "atoms_with_most_spin": [{"atom": "Hf5", "spin": 0.35, "from_the_added_atom_angstrom": 2.3, "bonds": "O at 2.03, O at 2.10, O at 2.14, O at 2.16, O at 2.19, F at 2.29 Å"}, {"atom": "Hf15", "spin": 0.29, "from_the_added_atom_angstrom": 2.3, "bonds": "O at 1.96, O at 1.96, O at 2.01, O at 2.18, F at 2.33 Å"}], "unpaired_electrons_tried_in_either_method": [1], "starts": {"HSE06": 1, "r²SCAN": 12}, "largest_force_ev_per_angstrom": 0.025, "relaxed_positions_of_atoms_that_moved_over_0.15_angstrom": {"Hf5": [11.1, 4.26, 5.5], "Hf15": [1.1, 3.69, 7.81], "Hf16": [9.17, 4.49, 9.03], "O38": [0.42, 1.99, 8.49], "O39": [9.9, 2.62, 5.42], "O66": [6.2, 0.43, 6.52], "O74": [6.94, 1.21, 8.96], "O75": [4.86, 3.6, 8.91], "O82": [10.74, 4.27, 7.61], "O87": [8.47, 2.98, 7.77], "F108": [1.18, 2.68, 5.72]}}, {"charge": "−1", "unpaired_electrons": 0, "carriers": "on or beside the defect", "lowest_of_the_charges_tried_at_fermi_levels": "above 4.64 eV", "formation_energy_in_hse06_ev": 5.73, "formation_energy_in_r2scan_ev": 4.9, "correction_included_in_hse06_ev": 0.16, "bonds_of_the_added_F": "Hf at 2.14, Hf at 2.32 Å", "other_minima": [{"uncorrected_energy_over_this_in_hse06_ev": 0.95, "unpaired_electrons": 2, "carriers": "some trapped elsewhere in the film"}], "unpaired_electrons_tried_in_either_method": [0, 2], "starts": {"HSE06": 2, "r²SCAN": 16}, "largest_force_ev_per_angstrom": 0.019, "relaxed_positions_of_atoms_that_moved_over_0.15_angstrom": {"Hf15": [1.25, 3.37, 7.7], "Hf16": [9.44, 4.33, 9.15], "Hf18": [2.77, 3.62, 4.94], "O20": [7.53, 2.65, 5.27], "O39": [9.97, 2.63, 5.35], "O44": [2.22, 2.47, 3.33], "O70": [3.17, 4.24, 7.0], "O81": [1.22, 4.52, 9.36], "F108": [2.34, 1.97, 6.51]}}]}